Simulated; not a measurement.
{"formula": "Sc3NiPd2", "space_group": "P-3m1", "property": "Bader charges", "method": {"name": "r²SCAN, with Bader's analysis of the density", "program": "our DFT code", "known_error": "In our tests on over 100 crystals, our DFT code's and VASP's mean charges of an element differed by 0.01 e in the median, and by about 0.3 e at most, in perchlorates, where our DFT code's match a calculation with all the electrons."}, "notes": ["Sites are numbered by element in the order of the structure's list, and are given only where an element's atoms differ by 0.05 e or more.", "A Bader charge is not an oxidation state: in a salt it's usually smaller, and in an alloy it also counts how the atoms share the space.", "Our own script averages the atoms' charges, and gives any maximum of the density on a bond between two like atoms of a non-metal or metalloid to those atoms.", "Electrons between the atoms, as in an electride, count as an atom's unless the density has a maximum there."], "caution": "The crystal's structure or ground state is in some doubt; see the notes after the results.", "values": {"mean_charges_e": {"Sc": 1.56, "Ni": -1.36, "Pd": -1.67}, "charges_of_unlike_sites_e": {"Pd1": -1.79, "Pd2": -1.56, "Pd3": -1.66}, "mean_basin_volumes_Å3": {"Sc": 10.9, "Ni": 20.9, "Pd": 24.7}}, "structure": {"cell": {"a": 4.597, "c": 11.258}, "sites": [["Sc", "2c", 0, 0, 0.2444], ["Sc", "2d", "1/3", "2/3", 0.0823], ["Sc", "2d", "1/3", "2/3", 0.5886], ["Ni", "2d", "1/3", "2/3", 0.8336], ["Pd", "1a", 0, 0, 0], ["Pd", "1b", 0, 0, 0.5], ["Pd", "2d", "1/3", "2/3", 0.3313]], "relaxed_in": "r²SCAN", "starting_structure": "a calculated one from the Alexandria database"}, "ground_state": {"method": "r²SCAN", "program": "our DFT code", "energy_above_hull_meV_per_atom": 14, "magnetic_order": "none"}, "notes_on_the_results": {"notes": ["The remaining notes are on the crystal's structure and ground state.", "Another structure of this formula, one from Alexandria in space group P4/mmm, lies 9 meV per atom below the crystal."]}, "run_times": {"this_property": ["Our DFT code, r²SCAN single point with Bader charges (12 atoms, 605 k-points): 14 s on 16 vCPUs (Intel Xeon)."]}}